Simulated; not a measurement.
{"series": "SiH2OC(CF3)(CHC(CF3)(O))* → SiHOC(CF3)(CHC(CF3)(O))* + H*, on the clean faces of conductors", "what_changes": "the face", "about": "These values are gathered from the members' own records, and the series may have further members that aren't given here. A pair of members is compared in the methods that have both. The methods disagree on it if two put it in opposite orders, each by more than any stated margin, and it's otherwise too close to tell if one is within that margin. Signs are counted likewise. A percentage is null where the mean size is within the margin. Agreement between methods doesn't show that they're right.", "quantities": [{"quantity": "the reaction's energy, in eV", "methods_and_checks": ["Plane-wave PAW DFT. rev-vdW-DF2 made the structures and vibrations, from starts that learned potentials proposed, and r²SCAN+rVV10, optB88-vdW and RPBE are single points on those structures. optB88-vdW is close kin to rev-vdW-DF2, so their agreement shows little, and RPBE has no dispersion, so it binds large fragments too weakly. A star marks what is adsorbed. Each fragment is alone in its cell on a clean face, where a film that grows is crowded and rough. Energies are electronic, with no zero-point energy unless they say so. Against 9 binding energies of H, O and small molecules on Ru, Rh and Ir, derived from measurements, the mean absolute error was 0.33 eV (29% of the mean size) in rev-vdW-DF2, 0.49 (43%) in r²SCAN+rVV10, 0.33 (29%) in optB88-vdW and 0.29 (25%) in RPBE. In rev-vdW-DF2, all of them were too strong. RPBE's error is mostly that of NH₃ and two alkanes, which it binds too weakly or not at all. In rev-vdW-DF2, 7 differences between them of over 0.2 eV (0.61 on average) were 25% off, and 100% had the right sign. So rev-vdW-DF2 missed our pass mark (0.2 eV and 25%, with differences under 50% off and 85% right in sign). Trends between faces are barely tested. No measured case had a halogen, a precursor or a large ligand, or was on Mo or a compound."], "members": [{"member": "Cu(111)", "rev-vdW-DF2": 0.12, "r²SCAN+rVV10": -0.18, "optB88-vdW": 0.22, "RPBE": 0.93}, {"member": "Ir(100)", "rev-vdW-DF2": -1.11, "r²SCAN+rVV10": -1.25, "optB88-vdW": -1.03, "RPBE": -1.11}, {"member": "Ir(111)", "note": "SiH2OC(CF3)(CHC(CF3)(O))* has a pose 0.88 eV lower in rev-vdW-DF2 that counts as broken, though its Si–H distance is only 2.17 Å, so its energy depends on where a bond is taken to end.", "rev-vdW-DF2": -1.02, "r²SCAN+rVV10": -1.15, "optB88-vdW": -0.91, "RPBE": -0.82}, {"member": "Ir(211)", "note": "SiH2OC(CF3)(CHC(CF3)(O))* has a pose 0.81 eV lower in rev-vdW-DF2 that counts as broken, though its Si–H distance is only 2.09 Å, so its energy depends on where a bond is taken to end.", "rev-vdW-DF2": -1.29, "r²SCAN+rVV10": -1.52, "optB88-vdW": -1.05, "RPBE": -1.07}, {"member": "Rh(100)", "rev-vdW-DF2": -0.96, "r²SCAN+rVV10": -1.13, "optB88-vdW": -0.82, "RPBE": -0.86}, {"member": "Rh(211)", "rev-vdW-DF2": -0.94, "r²SCAN+rVV10": -0.8, "optB88-vdW": -1.1, "RPBE": -1.51}, {"member": "Ru(0001)", "rev-vdW-DF2": -0.08, "r²SCAN+rVV10": -0.07, "optB88-vdW": -0.09, "RPBE": -0.04}], "agreement": {"margin": 0.05, "all methods but RPBE": {"on_each_member's_sign": {"agree": 6, "disagree": 1}, "on_each_pair's_order": {"agree": 14, "disagree": 4, "too_close_to_tell": 3}}, "all methods": {"on_each_member's_sign": {"agree": 5, "disagree": 1, "too_close_to_tell": 1}, "on_each_pair's_order": {"agree": 14, "disagree": 5, "too_close_to_tell": 2}}, "r²SCAN+rVV10 against rev-vdW-DF2": {"on_each_member's_sign": {"agree": 6, "disagree": 1}, "on_each_pair's_order": {"agree": 18, "disagree": 1, "too_close_to_tell": 2}, "mean_difference": -0.117, "mean_absolute_difference_as_percent_of_the_mean_size": 20.3, "mean_absolute_difference_in_changes_between_members_as_percent_of_their_mean_size": 28.9}, "optB88-vdW against rev-vdW-DF2": {"on_each_member's_sign": {"agree": 7, "disagree": 0}, "on_each_pair's_order": {"agree": 16, "disagree": 2, "too_close_to_tell": 3}, "mean_difference": 0.0714, "mean_absolute_difference_as_percent_of_the_mean_size": 15.2, "mean_absolute_difference_in_changes_between_members_as_percent_of_their_mean_size": 24.0}, "RPBE against rev-vdW-DF2": {"on_each_member's_sign": {"agree": 6, "disagree": 0, "too_close_to_tell": 1}, "on_each_pair's_order": {"agree": 15, "disagree": 3, "too_close_to_tell": 3}, "mean_difference": 0.114, "mean_absolute_difference_as_percent_of_the_mean_size": 35.1, "mean_absolute_difference_in_changes_between_members_as_percent_of_their_mean_size": 74.4}}}, {"quantity": "the barrier, as the rise from the reactants to the highest of them, the top and the products, in eV", "methods_and_checks": ["Plane-wave PAW DFT. rev-vdW-DF2 made the structures and vibrations, from starts that learned potentials proposed, and r²SCAN+rVV10, optB88-vdW and RPBE are single points on those structures. optB88-vdW is close kin to rev-vdW-DF2, so their agreement shows little, and RPBE has no dispersion, so it binds large fragments too weakly. A star marks what is adsorbed. Each fragment is alone in its cell on a clean face, where a film that grows is crowded and rough. Energies are electronic, with no zero-point energy unless they say so. Against 15 barriers of small molecules on Ru, Rh, Ir and NiAl, derived from measurements (three are those of functionals that match molecular beams, one of them RPBE), the mean absolute error was 0.41 eV (46% of the mean size) in rev-vdW-DF2, 0.50 (55%) in r²SCAN+rVV10, 0.35 (39%) in optB88-vdW and 0.16 (18%) in RPBE. On average rev-vdW-DF2 put the 7 from the gas 0.56 eV (77%) too low, the 5 splittings on the surface 0.29 eV (31%) too low and the 3 recombinations 0.28 eV (22%) too high. In rev-vdW-DF2, 29 differences between them of over 0.2 eV (0.87 on average) were 58% off, and 86% had the right sign. So rev-vdW-DF2 missed our pass mark (0.2 eV and 25%, with differences under 50% off and 85% right in sign). RPBE met it. Trends between faces are barely tested. No measured case had a halogen, a precursor or a large ligand, or was on Mo or a silicide."]}]}